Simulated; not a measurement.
{"formula": "MgO2", "space_group": "Pa-3", "property": "point defect", "of": {"defect": "C on O's site"}, "method": {"name": "DD-RSH-CAM supercell at one k-point, with the atoms held where r²SCAN left them after a search in PBEsol, and corrected for its size", "program": "VASP 6.6.1, with our DFT code for the band gap and the permittivities, and pydefect 0.10.1 for the correction", "known_error": "Four deep acceptors' levels were 0.4 to 1.2 eV deeper than measured."}, "notes": ["Only the nearest neighbours are listed, so longer bonds may be left out.", "The remaining notes are on the crystal's structure and ground state.", "The gap in r²SCAN is typically 20 to 30% too narrow, by our tests."], "caution": "Some of these results are doubtful; see the notes after them.", "structure": {"cell": {"a": 4.834}, "sites": [["Mg", "4a", 0, 0, 0], ["O", "8c", 0.4112, 0.4112, 0.4112]], "relaxed_in": "r²SCAN", "starting_structure": "a calculated one from the Materials Project"}, "values": {"host_band_gap_eV": 9.28, "stable_charges": null, "transition_levels": [{"charges": "+2/+1", "above_valence_band_eV": 1.93, "below_conduction_band_eV": 7.35}, {"charges": "+1/0", "above_valence_band_eV": null, "below_conduction_band_eV": null}, {"charges": "0/-2", "above_valence_band_eV": null, "below_conduction_band_eV": null}]}, "ground_state": {"method": "r²SCAN", "program": "our DFT code", "energy_above_hull_meV_per_atom": 121, "magnetic_order": "none"}, "notes_on_the_results": {"notes": ["Charges from +2 to −2 were calculated, in a supercell of 96 atoms whose images lie 9.7 Å apart. There, at one mean-value k-point, away from Γ, VASP relaxed 16 defect structures with PBEsol, and then, with r²SCAN, the best at each charge that the defect held. A relaxation stops, often at its first step in the second functional, once it is predicted to gain under 4 meV more in the first or 8 meV in the second, and that gain is counted. One that runs out of steps may have up to 50 meV left. The size correction (after Kumagai and Oba) uses a static permittivity of 6.3.", "VASP then ran DD-RSH-CAM on six of the defect's structures and on the perfect cell, with the atoms held. Those are the states that were stable in r²SCAN or might become so, and the hybrid hasn't tested any other charge. The valence-band top is the perfect cell's highest level, moved by r²SCAN's step from its k-point to the true top, and the gap of 9.3 eV is DD-RSH-CAM's by our DFT code. DD-RSH-CAM's share of exact exchange falls from 100% at short range to 35% at long range, which is the inverse of the crystal's electronic permittivity, and is half way between at 0.3 Å.", "The study in r²SCAN has these doubts. The closed shell at a charge of 0 came out unstable beside a stable open one, from whose structure it wasn't started. So a lower form or spin of it may have been missed, and its energy and levels aren't settled. By this method a hole also traps itself in the perfect crystal, by 1.03 eV, so no more than the rest of its depth binds it to the defect. The hybrid ran only on its structures, so a level beside a charge of 0 isn't settled here either.", "As the Fermi level rises through the gap, the defect's charge seems to go from +2 to +1, then 0, then −2. (+2/+1) lies 1.93 eV above the valence-band top and 7.35 eV below the conduction-band bottom. (+1/0) isn't settled, and came out 2.87 eV above the valence-band top and 6.41 eV below the conduction-band bottom. (0/−2) isn't settled, and came out 3.22 eV above the valence-band top and 6.06 eV below the conduction-band bottom. It takes more than one electron at once, but there the charge −1 lies 0.03 eV higher, so near that a negative U isn't shown.", "Counting from the valence-band top, the study from r²SCAN's energies, in HSE06's gap of 6.4 eV, has (+2/+1) at 0.66 eV; (+1/−1) unsettled at 1.24 eV; (−1/−2) at 2.35 eV. That puts (+2/+1) 5.70 eV and (−1/−2) 4.00 eV below HSE06's conduction-band bottom. That study's energy at a charge of −1 isn't plain r²SCAN's, whose self-interaction tends to spread a carrier. The trapped hole's energy is taken from its orbital, as calculated in the same structure without that carrier. Not all of that study's levels are settled.", "At a charge of −2, it has 4 O at 1.38 Å, where O had 1 O at 1.49 Å, and lies 0.7 Å off the site, and 3 O atoms have moved 1.6 Å towards the defect's site. At a charge of 0, it has 2 O at 1.30 Å, where O had 1 O at 1.49 Å, and lies 0.5 Å off the site, and one O atom has moved 1.7 Å towards the defect's site. At a charge of +1, with one unpaired electron and 66% of the atoms' spin on one C and one O, it has 2 O at 1.25 Å, where O had 1 O at 1.49 Å, and lies 0.8 Å off the site, and one O atom has moved 2.7 Å towards the defect's site. At a charge of +2, it has 2 O at 1.21 Å, where O had 1 O at 1.49 Å, and lies 0.9 Å off the site, and one O atom has moved 3.1 Å towards the defect's site.", "At a charge of +2, DD-RSH-CAM leaves a force of 3.3 eV/Å, net of any in the perfect cell, on an atom, so that state might gain up to some tenths of an eV by relaxing. With self-interaction taken out, the study in r²SCAN traps a hole 2.35 eV from the valence-band top, at a charge of −1. Methods can differ by half an eV or more on such a carrier, even on one structure.", "In the study in r²SCAN, the last hole at a charge of +2 is bound hardly more deeply, if at all, than one that traps itself in the perfect crystal, which gains 1.03 eV with its self-interaction avoided. So it may belong or pass to the host, and that charge may not be stable. In our tests on nine oxides of Zn, Cd or main-group metals, DD-RSH-CAM's gap was always wider than the measured one, by 0.7 eV on average. So this gap may be too wide, and levels may lie nearer one edge or both than is given."]}, "run_times": {"this_property": ["Our DFT code, r²SCAN DFPT permittivity and Born charges with their ground state (12 atoms, 5×5×5 k-mesh, further k-points of its own for the field's response): 9 s on 4 vCPUs (AMD EPYC).", "Our DFT code, RPA@r²SCAN dielectric matrix at one q-point with its ground state (12 atoms, 4 k-points, 1,014 empty bands, 150 eV screening cutoff): 7 s on 16 vCPUs (AMD EPYC).", "Our DFT code, DD-RSH-CAM single point (12 atoms, 54 k-points): 13 s on 16 vCPUs (AMD EPYC).", "Our DFT code, DD-RSH-CAM's screened stand-in single point with band energies (12 atoms, 54 k-points, bands at 2 k-points): 16 s on 16 vCPUs (AMD EPYC).", "Our DFT code, r²SCAN single point (12 atoms, 5×5×5 k-mesh): 5 s on 4 vCPUs (AMD EPYC).", "Our DFT code, HSE06 single point with band energies (12 atoms, 54 k-points, bands at 2 k-points): 20 s on 16 vCPUs (AMD EPYC).", "Our DFT code, r²SCAN single point with band energies (12 atoms, 250 k-points, bands at 4 k-points): 7 s on 4 vCPUs (AMD EPYC).", "Our DFT code, r²SCAN DFPT Γ-point phonons, permittivity and Born charges with their ground state (12 atoms, 5×5×5 k-mesh, further k-points of its own for the field's response): 13 s on 16 vCPUs (AMD EPYC).", "pydefect, finite-size charge corrections, 30 runs: 1 to 6 s each on 4 vCPUs, summing to 75 s.", "Its runs, timed or not, include those on the perfect crystal, and the semilocal search for the defect's structures."]}}